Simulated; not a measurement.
{"formula": "TaCl2F2", "space_group": "Immm", "property": "refractive index and optical absorption", "method": {"name": "r²SCAN+rVV10 by independent particles, moved to HSE06's gap, without excitons, local fields, phonons or spin–orbit coupling", "program": "dft", "known_error": "In our tests on 54 crystals with direct gaps over 1.2 eV, it missed the refractive index measured below the gap by 3% on average, while Abbe numbers were about a quarter too high, and absorption near the edge was often only half the measured."}, "notes": ["Local fields would lower the index and the absorption most for light polarised perpendicular to its chains.", "The onsets share the error of HSE06's gap. We have no test on such crystals, and in our tests on other compounds of early transition metals HSE06 was usually wider than the measured gap, mostly an edge of absorption, by 0.4 to 1.0 eV.", "Coordinates of k are in the reciprocal axes of the conventional cell.", "The remaining notes are on the crystal's structure and ground state.", "The gap of a halide in r²SCAN+rVV10 is typically 25 to 35% too narrow, by our tests."], "values": {"refractive_index_at_long_wavelengths": 1.97, "electronic_permittivity": 3.88, "refractive_index_at_589_nm": 2.05, "refractive_index_at_589_nm_by_polarisation": {"along a": 2.38, "along b": 1.79, "along c": 1.91}, "birefringence_at_long_wavelengths": 0.471, "birefringence_at_589_nm": 0.59, "abbe_number": 16, "onset_of_direct_absorption_at_1_per_μm_eV": 3.85, "onset_above_band_gap_eV": 0.77, "onset_of_direct_absorption_at_10_per_μm_eV": 4.0, "direct_absorption_at_589_nm_per_μm": 0, "efficiency_of_an_ideal_solar_cell_0.5_μm_thick_by_direct_absorption_percent": 0.7}, "structure": {"cell": {"a": 6.625, "b": 7.637, "c": 7.446}, "sites": [["Ta", "4e", 0.2182, 0, 0], ["Cl", "4i", 0, 0, 0.2597], ["Cl", "4j", 0.5, 0, 0.2233], ["F", "8n", 0.2314, 0.2453, 0]], "relaxed_in": "r²SCAN+rVV10", "starting_structure": "a calculated one from the Open Quantum Materials Database"}, "ground_state": {"method": "r²SCAN+rVV10", "program": "dft", "energy_above_hull_meV_per_atom": 15, "magnetic_order": "none"}, "notes_on_the_results": {"notes": ["Every transition is moved up by 0.85 eV, which makes the least direct gap 3.26 eV, as in HSE06. The band gap in HSE06 is 3.09 eV, and without phonons nothing is absorbed between the two.", "The transition across r²SCAN+rVV10's least direct gap, at a point near k = (0.25, 0, 0.33), is forbidden or nearly so: its Kane energy 2|p|²/m is under 0.01 eV. The first transition at that point whose mean Kane energy is 1 eV or more lies 1.04 eV higher.", "Direct absorption that is under 1 per μm, but can still matter in a thick piece, begins at the least direct gap of 3.26 eV.", "Some polarisation reaches 1 per μm at 3.26 eV, and each has done so by 5.34 eV. But they don't all reach it at once until 5.63 eV. By axis, it is first reached at 3.80 eV along a, 3.26 eV along b and 5.33 eV along c.", "Up to 10 eV, the mean ε₂, smoothed by 0.1 eV, has peaks of 6.8 at 4.1 eV, 2.6 at 7.0 eV and 6.0 at 8.2 eV.", "Sunlight (AM1.5G) offers 1.4 mA/cm² above the band gap of 3.09 eV, of which a film 500 nm thick on a mirror, with no reflection at its front, absorbs 0.3 by direct transitions. With only the radiative loss of a perfect absorber with that gap, a film's efficiency would be 0.7%."]}, "run_times": {"this_property": ["HSE06 single point with band energies (10 atoms, 45 k-points, bands at 9 k-points): 14 s on 16 vCPUs (Intel Xeon).", "r²SCAN+rVV10 single point with independent-particle optics (10 atoms, 96 k-points, 48-point k-mesh for the optics, 89 bands, k·p interpolation between the k-points): 31 s on 4 vCPUs (Intel Xeon).", "r²SCAN+rVV10 single point with independent-particle optics (10 atoms, 96 k-points, 1 k-point for the optics, 27 empty bands): 31 s on 4 vCPUs (Intel Xeon).", "Together these used 7.9 vCPU-minutes."]}}